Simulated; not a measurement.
{"formula": "Y2MgTiN", "space_group": "P4/mmm", "property": "Bader charges", "method": {"name": "r²SCAN, with Bader's analysis of the density", "program": "our DFT code", "known_error": "In our tests on over 100 crystals, our DFT code's and VASP's mean charges of an element differed by 0.01 e in the median, and by about 0.3 e at most, in perchlorates, where our DFT code's match a calculation with all the electrons."}, "notes": ["A Bader charge is not an oxidation state: in a salt it's usually smaller, and in an alloy it also counts how the atoms share the space.", "Our own script averages the atoms' charges, and gives any maximum of the density on a bond between two like atoms of a non-metal or metalloid to those atoms.", "Electrons between the atoms, as in an electride, count as an atom's unless the density has a maximum there.", "The remaining notes are on the crystal's structure and ground state.", "r²SCAN can give a metal moments that are too large, or that the real one lacks, and can choose the wrong order."], "values": {"mean_charges_e": {"Y": 1.28, "Mg": -0.46, "Ti": -0.06, "N": -2.04}, "mean_basin_volumes_Å3": {"Y": 19.2, "Mg": 24.0, "Ti": 24.6, "N": 15.5}}, "structure": {"cell": {"a": 5.016, "c": 4.07}, "sites": [["Y", "2e", 0, 0.5, 0.5], ["Mg", "1a", 0, 0, 0], ["Ti", "1c", 0.5, 0.5, 0], ["N", "1d", 0.5, 0.5, 0.5]], "relaxed_in": "r²SCAN", "starting_structure": "a calculated one from the Alexandria database"}, "ground_state": {"method": "r²SCAN", "program": "our DFT code", "energy_above_hull_meV_per_atom": 86, "magnetic_order": "antiferromagnetic"}, "run_times": {"this_property": ["Our DFT code, r²SCAN single point with Bader charges (10 atoms, 432 k-points, spin-polarised): 49 s on 16 vCPUs (Intel Xeon)."]}}